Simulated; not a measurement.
{"formula": "ZnGa3ON3", "space_group": "P1", "property": "point defect", "of": {"defect": "Mg on Ga's site", "site": ["Ga", "1a", 0.1494, 0.3239, 0.7559]}, "method": {"name": "HSE06 supercell at one k-point, with the atoms held where r²SCAN left them after a search in PBEsol, and corrected for its size", "program": "VASP 6.6.1, with our DFT code for the band gap and the permittivities, and pydefect 0.10.1 for the correction", "known_error": "Only two deep acceptors' levels were checked, which were 0.06 and 0.13 eV deeper than measured; it binds localised holes less deeply than our study in r²SCAN, by up to 2 eV in the widest gaps."}, "notes": ["Charges from +1 to −1 were calculated, in a supercell of 96 atoms whose images lie 11.1 Å apart. There, at one mean-value k-point, away from Γ, VASP relaxed twelve defect structures with PBEsol, and then, with r²SCAN, the best at each charge that the defect held. A relaxation stops, often at its first step in the second functional, once it is predicted to gain under 4 meV more in the first or 8 meV in the second, and that gain is counted. One that runs out of steps may have up to 50 meV left. The size correction (after Kumagai and Oba) uses a static permittivity of 9.6 to 10.9 by axis. Of three sites it is on the one that is lowest at a charge of −1, by 0.03 and 0.52 eV in PBEsol. Its other charges were started only there, and on another site its levels may differ. Of the twelve sites that Ga has, only three were calculated.", "Only the nearest neighbours are listed, so longer bonds may be left out.", "The remaining notes are on the crystal's structure and ground state.", "The gap of an oxide of Zn, Cd, In or tetravalent Sn in r²SCAN is often half the real one."], "caution": "Some of these results are doubtful; see the notes after them.", "structure": {"cell": {"a": 6.395, "b": 6.395, "c": 10.393, "alpha": 90.03, "beta": 90.05, "gamma": 119.99}, "sites": [["Zn", "1a", 0, 0, 0], ["Zn", "1a", 0.1609, 0.8238, 0.2469], ["Zn", "1a", 0.4902, 0.496, 0.4992], ["Zn", "1a", 0.6615, 0.8387, 0.7503], ["Ga", "1a", 0.1494, 0.3239, 0.7559], ["Ga", "1a", 0.1569, 0.3376, 0.2557], ["Ga", "1a", 0.1579, 0.8303, 0.7543], ["Ga", "1a", 0.4832, 0.9973, 0.0055], ["Ga", "1a", 0.4829, 0.487, 0.0044], ["Ga", "1a", 0.5011, 0.0031, 0.5057], ["Ga", "1a", 0.6481, 0.828, 0.2561], ["Ga", "1a", 0.6577, 0.3231, 0.7541], ["Ga", "1a", 0.6584, 0.3285, 0.2543], ["Ga", "1a", 0.983, 0.4841, 0.5039], ["Ga", "1a", 0.985, 0.0023, 0.5061], ["Ga", "1a", 0.9913, 0.4963, 0.0042], ["O", "1a", 0.1554, 0.8286, 0.4501], ["O", "1a", 0.4846, 0.4846, 0.7016], ["O", "1a", 0.6442, 0.8216, 0.9498], ["O", "1a", 0.9831, 1.0011, 0.1995], ["N", "1a", 0.1498, 0.326, 0.4403], ["N", "1a", 0.1599, 0.338, 0.9402], ["N", "1a", 0.16, 0.8228, 0.9407], ["N", "1a", 0.4841, 0.9993, 0.69], ["N", "1a", 0.4898, 0.4957, 0.1915], ["N", "1a", 0.4992, 0.0016, 0.1899], ["N", "1a", 0.6564, 0.3294, 0.9406], ["N", "1a", 0.6594, 0.3262, 0.4404], ["N", "1a", 0.6602, 0.8367, 0.441], ["N", "1a", 0.9837, 0.4865, 0.19], ["N", "1a", 0.9896, 0.4962, 0.6905], ["N", "1a", 0.9998, 0.9996, 0.6908]], "relaxed_in": "r²SCAN", "starting_structure": "a calculated one from the Open Quantum Materials Database"}, "values": {"host_band_gap_eV": 2.61, "stable_charges": [0, -1], "further_charges_may_be_stable": true, "transition_levels": [{"charges": "0/-1", "above_valence_band_eV": null, "below_conduction_band_eV": null}]}, "ground_state": {"method": "r²SCAN", "program": "our DFT code", "energy_above_hull_meV_per_atom": 32, "magnetic_order": "none"}, "notes_on_the_results": {"notes": ["VASP then ran HSE06 on two of the defect's structures and on the perfect cell, with the atoms held. Those are the states that were stable in r²SCAN or might become so, and the hybrid hasn't tested any other charge. The valence-band top is the perfect cell's highest level, moved by r²SCAN's step from its k-point to the true top, and the gap of 2.6 eV is HSE06's by our DFT code.", "As the Fermi level rises through the gap, the defect's charge goes from 0 to −1. (0/−1) isn't settled: at a charge of 0, the study in r²SCAN, with self-interaction taken out, traps its hole, and the hybrid binds it less than that study does, and by under 0.6 eV if at all, on a structure from that study. It isn't known whether the defect can turn positive.", "Counting from the valence-band top, the study from r²SCAN's energies, in the same gap, has (0/−1) at 0.37 eV. That study's energy at a charge of 0 isn't plain r²SCAN's, whose self-interaction tends to spread a carrier. The trapped hole's energy is taken from its orbital, as calculated in the same structure without that carrier.", "At a charge of −1, it has 1 O at 1.98 Å and 3 N at 2.02 to 2.06 Å, where Ga had 3 N at 1.92 to 1.96 Å and 1 O at 1.94 Å.", "With self-interaction taken out, the study in r²SCAN traps a hole 0.37 eV from the valence-band top, at a charge of 0. Methods can differ by half an eV or more on such a carrier, even on one structure.", "These further numbers aren't settled. A state at a charge of 0 isn't counted, since a carrier is bound less than in r²SCAN with its self-interaction taken out. If it is counted, then by HSE06's own states, at 0 and −1, (0/−1) lies 0.21 eV above the valence-band top.", "No starting structure put a second hole into the first one's distortion, so a state with two may lie lower than any here, which would deepen its level or add one.", "HSE06 often makes so wide a gap too narrow, by a few tenths of an eV or, in the widest, by over 2 eV, so levels may lie further from one edge or both than is given, and one just inside the true gap may be missed."]}, "run_times": {"this_property": ["Our DFT code, r²SCAN single point (32 atoms, 32 k-points): 27 s on 4 vCPUs (Intel Xeon 6975P-C).", "Our DFT code, HSE06 single point (32 atoms, 32 k-points): 8.1 min on 16 vCPUs (AMD EPYC).", "Our DFT code, r²SCAN single point with band energies (32 atoms, 60 k-points, bands at 4 k-points): 56 s on 16 vCPUs (Intel Xeon).", "Our DFT code, r²SCAN DFPT Γ-point phonons, permittivity and Born charges with their ground state (32 atoms, 60 k-points, 120-point k-mesh for the density and further k-points of its own for the field's response): 13 min on 16 vCPUs (AMD EPYC).", "pydefect, finite-size charge corrections, 18 runs: 2 to 5 s each on 4 vCPUs, summing to 55 s.", "Its runs, timed or not, include those on the perfect crystal, and the semilocal search for the defect's structures."]}}